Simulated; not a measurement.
{"formula": "Li3AlF6", "space_group": "Pna2_1", "property": "large polarons", "method": {"name": "r²SCAN, by Fröhlich's model and Feynman's solution of it, from the band masses, the Born charges and the vibrations at Γ", "program": "dft", "known_error": "In our tests on six simple semiconductors and halides, the electrons' coupling lay within 20% of the value that follows from measurements in five (listed by Devreese, arXiv:cond-mat/0004497) and was half of it in CuCl (whose measured phonon we took from memory), and holes, edges of d or f bands and compounds of Pb, Bi or Po weren't tested."}, "notes": ["Masses are in electron masses, at the polar phonons' energy from each band edge, and α is the Fröhlich coupling. The model leaves out short-range forces, which can trap a carrier whatever its α.", "The remaining notes are on the crystal's structure and ground state.", "The gap of a halide in r²SCAN is typically 25 to 35% too narrow, by our tests."], "values": {"electron_frohlich_coupling": 4.46, "electron_polaron_binding_meV": 339, "electron_polaron_mass_m_e": 2.2, "hole_frohlich_coupling": 12.8, "hole_polaron_binding_meV": null, "hole_polaron_mass_m_e": null, "mean_longitudinal_polar_phonon_meV": 71}, "structure": {"cell": {"a": 9.433, "b": 8.188, "c": 4.853}, "sites": [["Li", "4a", 0.1041, 0.0474, 0], ["Li", "4a", 0.1253, 0.6452, 0.4892], ["Li", "4a", 0.1464, 0.4517, 0.994], ["Al", "4a", 0.1285, 0.2597, 0.496], ["F", "4a", 0.0127, 0.4101, 0.6645], ["F", "4a", 0.0241, 0.257, 0.1847], ["F", "4a", 0.0279, 0.0971, 0.6445], ["F", "4a", 0.2255, 0.4334, 0.356], ["F", "4a", 0.237, 0.2659, 0.8009], ["F", "4a", 0.2458, 0.1173, 0.3221]], "relaxed_in": "r²SCAN", "starting_structure": "a calculated one from the Materials Project"}, "ground_state": {"method": "r²SCAN", "program": "dft", "energy_above_hull_meV_per_atom": 0, "magnetic_order": "none"}, "notes_on_the_results": {"notes": ["ε∞ is 1.93 and ε₀ is 7.20, and 1/ε∞ − 1/ε₀, as a mean over directions, is 0.379. The longitudinal polar modes that screen most lie between 44 and 91 meV.", "Electrons, at Γ: the conductivity mass is 0.70, and α uses ⟨√m⟩² = 0.70. Summed over the polar modes, α is 4.46, and with a mean phonon of 71 meV the length √(ħ/2mω) is 8.8 Å. The polaron is bound by 339 meV, and its mass is 2.2.", "Holes, at Γ: the conductivity mass is 7.6, and α uses ⟨√m⟩² = 5.8. Summed over the polar modes, α is 12.83, and with a mean phonon of 71 meV the length √(ħ/2mω) is 3.0 Å. The polaron is bound by 1450 meV, and its mass is 3600. With the band's anisotropy, the coupling adds to the polaron's mass, to first order, as α = 15.23 would in a round band. By direction and band, the masses run from about 2.4 to 11 or more, so one mass stands for them only roughly. The polaron's binding and mass count as no value, since so strongly coupled a carrier may well trap itself and hop, which a large polaron's model doesn't describe. Many carriers would lie further from the edge than the band was followed, so the conductivity mass and the polaron's mass are rough.", "Each band within 0.12 eV of an edge is calculated out to 0.4 Å⁻¹ from it, and interpolated smoothly between the calculated directions. The conductivity mass is from the carriers' mean squared speed in those bands, by Boltzmann's weights. Their kT is set to two fifths of the phonons' energy, so that a parabolic band's current would be carried at that energy.", "For the coupling and the range of masses, a band is taken as a parabola in each direction, which understates α and the polaron's mass where it flattens further out. Where it doesn't reach the phonons' energy, the parabola is fitted where it comes nearest to that, and is rough. In the coupling, a split-off band counts by its Boltzmann factor at 300 K, or is left out if it's over 0.04 eV away and flat in some direction. A polaron's mass is the conductivity mass times the factor that Feynman's whole solution gives for the ellipsoid that best fits its band."]}, "run_times": {"this_property": ["r²SCAN DFPT Γ-point phonons, permittivity and Born charges with their ground state (40 atoms, 45 k-points, further k-points of its own for the field's response): 2.6 min on 16 vCPUs (AMD EPYC).", "r²SCAN single point with band energies (40 atoms, 45 k-points, bands at 56 k-points): 27 s on 16 vCPUs (Intel Xeon).", "Together these used 48 vCPU-minutes."]}}